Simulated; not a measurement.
{"step": "Co(CO)3(NO)* → Co(CO)2(NO)* + CO*", "covered_by": "Co*, 6 in the cell, or 5.4 a nm²", "face": "CoSi₂(111)", "about": "Part of a network of reactions for the thermal atomic layer deposition of CoSi2 on itself. The slab was cut from the crystal at rev-vdW-DF2's lattice (a = 5.349 Å), and is 10.7 Å thick, with its lowest 50% of atoms held and Si outermost. In rev-vdW-DF2 it had the lowest surface energy of 18 endings of 9 low-index faces that aren't polar, each in its smallest cell, at chemical potentials midway between those of the film's equilibria with its two neighbouring solids. In rev-vdW-DF2's tests of this slab with Cl, CO and an adatom, a finer k-mesh than the energies' moved an energy of adsorption by up to 0.02 eV (1.6%), a wider cell (where the site was the same) by 0.01 eV (1.2%), and more held layers by 0.09 eV (7.5%), where the percentages are of those energies' mean size.", "method": "Plane-wave PAW DFT in our DFT code. rev-vdW-DF2 made the structures and vibrations, from starts that learned potentials proposed, and r²SCAN+rVV10, optB88-vdW and RPBE are single points on those structures. optB88-vdW is close kin to rev-vdW-DF2, so their agreement shows little. RPBE has no dispersion, so it binds large fragments too weakly, to the slab and to each other. A star marks what is adsorbed. Energies are electronic, with no zero-point energy unless they say so. PET-MAD ran with D3 dispersion. The slab is Co36Si72, with its lowest 54 atoms held, in a cell of 1.12 nm² by 30 Å, with a dipole correction. Its k-mesh is 2×2 shifted for structures and 3×3 shifted for energies, which are extrapolated from a Gaussian smearing of 0.2 eV. Each energy had a search for lower electronic states. rev-vdW-DF2's also tested for a magnet, and the other methods have spin only where it found one. But r²SCAN+rVV10, which favours magnets, was tried with spin on this layer in any case. In a bond or a structure the slab's atoms are marked (s) and the layer's (l), and z is from the slab's highest atom under the layer alone. Atoms count as bonded within 1.22 times the sum of their covalent radii plus 0.1 Å, and hollows of different stacking aren't told apart. Wavenumbers are with the slab held still, so by the reduced mass the stretch of a bond to one of its atoms is too low, by up to about half where that atom is much the lighter. The layer is held still too, so the stretch of a heavy atom's bond to one of its light atoms can be several times too low. The layer serves as the surface. Its atoms stay near their places in the lowest arrangement found in which all touch the slab, and none of the slab's moves by over about 1.8 Å. Each energy is taken against that layer alone. Whatever the equation names is added to the whole layer. Whether such a layer would form, or last at a process's temperature, isn't tested here. Each reactant and product is at its lowest found, in a cell of its own with the whole layer.", "the_layer_alone_in_rev-vdW-DF2": {"copies_by_their_bonds": {"Co to 3 Co and 4 Si": 6}}, "search": "The learned potential PET-MAD began 18 scans and 40 guesses with the bonds half made, and refined the lowest. DFT tried 2 of its lowest paths, and a lower one may exist. Moves between sites are taken to be faster than the step.", "known_errors": ["Against 15 barriers of small molecules on Ru, Rh, Ir and NiAl, derived from measurements (three are those of functionals that match molecular beams, one of them RPBE), the mean absolute error was 0.41 eV (46% of the mean size) in rev-vdW-DF2, 0.50 (55%) in r²SCAN+rVV10, 0.35 (39%) in optB88-vdW and 0.16 (18%) in RPBE. On average rev-vdW-DF2 put the 7 from the gas 0.56 eV (77%) too low, the 5 splittings on the surface 0.29 eV (31%) too low and the 3 recombinations 0.28 eV (22%) too high. In rev-vdW-DF2, 29 differences between them of over 0.2 eV (0.87 on average) were 58% off, and 86% had the right sign. So rev-vdW-DF2 missed our pass mark (0.2 eV and 25%, with differences under 50% off and 85% right in sign). RPBE met it. Trends between faces are barely tested. No measured case had a halogen, a precursor or a large ligand, or was on Mo or a silicide.", "In all 26 whole reactions that were checked against tabulated enthalpies (of metal halides, carbonyls and RuO₄), all four methods put the way from the gaseous precursor to the film too far uphill, by a mean 1.6 to 1.9 eV a molecule (47% to 57% of the mean size). Their spread doesn't show this error, and how it's shared among the steps is unknown.", "That check is of clean faces. Among spectators only two values were checked, water's binding among O on Ru and CO's barrier to burning among O on Rh (with 0.44 of a layer, against the measured 0.5), and the mean absolute error was 0.18 eV (20% of the mean size) in rev-vdW-DF2, 0.33 (37%) in r²SCAN+rVV10, 0.18 (21%) in optB88-vdW and 0.27 (30%) in RPBE. These are too few for a pass.", "A lower arrangement may exist. A fragment that is no step's reactant has seldom had such a start.", "Of 161 random states and tops on covered faces, a search twice as long from another seed found one lower by over 0.1 eV for 29 (18%), by 1.12 eV at most, and only a higher one for 25. It found one for 1 of the 2 that had none.", "In 14 random cases with no spin in the narrower cells, VASP's r²SCAN+rVV10 gave the saddles' heights over their two ends within 0.008 eV of this program's on average (1.0% of their mean size), and 0.04 eV at worst."], "outcome": "In DFT a rough band between a minimum of the reactants and one of the products showed no saddle above both, so the top is the highest minimum on it.", "top_above_the_reactants_eV": {"covered": {"rev-vdW-DF2": 0.04, "r²SCAN+rVV10": -0.03, "optB88-vdW": 0.03, "RPBE": 0.0, "range": "0.07 eV, of values near zero (0.07 eV without RPBE)"}, "clean": {"rev-vdW-DF2": 0.59, "r²SCAN+rVV10": 0.56, "optB88-vdW": 0.63, "RPBE": 0.92}}, "top_above_the_free_molecule_eV": {"covered": {"rev-vdW-DF2": -2.74, "r²SCAN+rVV10": -2.98, "optB88-vdW": -2.78, "RPBE": -1.23, "range": "1.75 eV, 72% of their mean size (0.24 eV without RPBE)", "signs": "agree"}, "clean": {"rev-vdW-DF2": 0.2, "r²SCAN+rVV10": 0.09, "optB88-vdW": 0.11, "RPBE": 1.13}}, "rise_of_the_top_from_the_clean_face_eV": {"rev-vdW-DF2": -2.94, "r²SCAN+rVV10": -3.08, "optB88-vdW": -2.89, "RPBE": -2.37, "range": "0.71 eV, 25% of their mean size (0.19 eV without RPBE)", "signs": "agree"}, "rates": {"about": "By transition-state theory, at kT/h over the highest in free energy of the top and the two sides, with no tunnelling, diffusion or count of equivalent paths. Where two fragments meet, a constant is per site, and is to be multiplied by both coverages. The adsorbate's atoms vibrate harmonically on a rigid slab, with imaginary modes and those under 50 cm⁻¹ raised to that, which understates the entropy of what is loosely bound. They leave out the layer's own vibrations and the entropy of its arrangements. The products apart have no energy here, so no rise to them is counted.", "°C": [200, 300, 400], "forward": {"rev-vdW-DF2_zero_point_change_to_the_top_eV": 0.01, "rev-vdW-DF2_prefactor_over_the_top_at_300_°C_per_s": "1.8e+13", "log10_rate_constant_per_s": {"rev-vdW-DF2": [12.6, 12.8, 12.9], "r²SCAN+rVV10": [13.0, 13.1, 13.1], "optB88-vdW": [12.8, 12.9, 13.0], "RPBE": [13.0, 13.1, 13.1], "range": [0.4, 0.3, 0.2], "range_without_RPBE": [0.4, 0.3, 0.2]}}, "from_the_gas": {"about": "Of an ideal gas that is trapped at every collision, and then either leaves or takes this step, on 15 sites a nm².", "collisions_per_site_and_s_at_10_Pa": [6100.0, 5600.0, 5100.0], "log10_chance_per_collision": {"rev-vdW-DF2": [0.0, 0.0, 0.0], "r²SCAN+rVV10": [0.0, 0.0, 0.0], "optB88-vdW": [0.0, 0.0, 0.0], "RPBE": [0.0, 0.0, 0.0], "range": [0.0, 0.0, 0.0], "range_without_RPBE": [0.0, 0.0, 0.0]}}}, "in_rev-vdW-DF2": {"apart": {"Co(CO)3(NO)*": "Co to 2 Co and 1 Si; C to 1 Co; N to 1 Co; O to 1 Co"}, "along_the_path": {"before": {"eV_against_the_top_on_the_structures_mesh": -0.05, "parting_Co1–C4_Å": 2.02, "bonded": "Co to 2 Co and 1 Si; C to 1 Co; N to 1 Co; O to 1 Co"}, "top": {"eV_against_the_top_on_the_structures_mesh": 0.0, "parting_Co1–C4_Å": 2.95, "bonded": "Co to 2 Co and 1 Si; C to 1 Co; N to 1 Co; O to 1 Co"}, "after": {"eV_against_the_top_on_the_structures_mesh": 0.0, "parting_Co1–C4_Å": 2.95, "bonded": "Co to 2 Co and 1 Si; C to 1 Co; N to 1 Co; O to 1 Co"}}, "at_the_top": {"bonds_to_the_slab_Å": {"Co1–Si(s)": [2.42], "Co1–Co(l)": [2.42, 2.77], "C4–Co(l)": [1.75], "N8–Co(l)": [1.79], "O9–Co(l)": [1.93]}, "own_bonds_Å": {"Co1–C2": 1.77, "C2–O3": 1.16, "C4–O5": 1.16, "Co1–C6": 1.77, "C6–O7": 1.15, "Co1–N8": 1.8, "N8–O9": 1.27}, "bader_charge_e": -0.88, "bader_charges_e": {"Co1": 0.54, "C2": 0.88, "O3": -1.13, "C4": 0.86, "O5": -1.11, "C6": 0.96, "O7": -1.09, "N8": -0.24, "O9": -0.55}, "work_function_eV": {"the_layer_alone": 4.79, "with_it": 5.37}, "wavenumbers_cm-1": "31 47 51 57 97 104 129 131 156 206 338 352 382 400 412 418 448 468 477 508 524 548 638 1188 1946 1963 2036", "structure_Å": "Co1 0.00 0.00 2.14; C2 1.59 -0.75 2.34; O3 2.64 -1.21 2.54; C4 -2.36 -1.77 2.00; O5 -2.99 -2.02 2.94; C6 -0.58 -0.49 3.75; O7 -0.85 -0.78 4.83; N8 -1.02 1.45 1.80; O9 -2.26 1.66 1.96; Si(s) 0.39 -0.47 -0.20; Co(l) -1.60 -1.48 0.44; Co(l) 0.12 1.72 0.43; Co(l) -3.39 1.79 0.40"}}, "notes": ["Co(CO)3(NO)* is bound differently on the clean face (no bond to the slab), so the two faces' values are of unlike states.", "On the clean face, the saddle's mode hardly changes the reacting Co–C distance, so it's mainly another motion, such as a turn, a slide or an approach to the slab.", "The two faces' tops are bound in unlike ways, so their difference includes a change of path."], "doubts": ["Some of these results are doubtful; see the notes after them."], "notes_on_the_results": {"doubts": ["Co(CO)3(NO)* has a moment in r²SCAN+rVV10 that differs from rev-vdW-DF2's by over 2 μB, so that energy may include the slab's own magnetism.", "In rev-vdW-DF2 1 of 5 starts of Co(CO)3(NO)* didn't stay as they were. The lowest of those became Co(CO)2(NO)* + CO*, 0.46 eV below the given state, which may be short-lived.", "On PET-MAD 12 of 112 starts of Co(CO)3(NO)* broke up, so it may split as it lands. Its state is only the lowest that stayed whole.", "The top has a moment in r²SCAN+rVV10 that differs from rev-vdW-DF2's by over 2 μB, so that energy may include the slab's own magnetism.", "The layer alone has a moment in r²SCAN+rVV10 that differs from rev-vdW-DF2's by over 2 μB, so that energy may include the slab's own magnetism.", "Another path has a saddle in rev-vdW-DF2, at +0.43 eV from this top."]}, "run_times": ["a search for a fragment's layers with the learned potential PET-MAD (134 atoms): 1,951 s on 16 vCPUs (AMD EPYC).", "anneals by molecular dynamics, and relaxations with a learned potential, and not DFT (114 atoms): 98 s on one shared H100.", "relaxations with a learned potential, and not DFT (114 atoms): 1 s on one shared H100.", "rev-vdW-DF2 relaxation of a slab in our DFT code, 5 runs (114 atoms): 90 to 277 s each on 16 vCPUs (AMD EPYC).", "rev-vdW-DF2 single point on a slab in our DFT code, with a search for lower electronic states, 4 runs (114 to 123 atoms): 42 to 1,141 s each on 16 vCPUs (AMD EPYC, Intel Xeon).", "a search for a fragment's poses with the learned potential PET-MAD (123 atoms): 3,215 s on 16 vCPUs (Intel Xeon).", "a search for a step's saddles with the learned potential PET-MAD (123 atoms): 2,604 s on 16 vCPUs (AMD EPYC).", "rev-vdW-DF2 search for a saddle and its ends in our DFT code, with the learned potential PET-MAD choosing the steps (123 atoms): 5,884 s on 16 vCPUs (Intel Xeon).", "r²SCAN+rVV10 single point on a slab in our DFT code, with a search for lower electronic states, 2 runs (114 to 123 atoms): 174 to 181 s each on 16 vCPUs (AMD EPYC).", "optB88-vdW single point on a slab in our DFT code, with a search for lower electronic states, 2 runs (114 to 123 atoms): 60 to 183 s each on 16 vCPUs (AMD EPYC, Intel Xeon).", "RPBE single point on a slab in our DFT code, with a search for lower electronic states, 2 runs (114 to 123 atoms): 46 to 53 s each on 16 vCPUs (AMD EPYC).", "r²SCAN+rVV10 single point on a slab in our DFT code, with a search for lower electronic states, 2 runs (114 to 123 atoms): 613 to 999 s each on 32 vCPUs (Intel Xeon).", "rev-vdW-DF2 force constants of an adsorbate by finite differences in our DFT code, 2 runs (123 atoms): 578 to 637 s each on 16 vCPUs (AMD EPYC)."]}